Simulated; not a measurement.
{"formula": "Ce2YTiN5", "space_group": "Cmc2_1", "property": "refractive index and optical absorption", "method": {"name": "r²SCAN by independent particles, moved to HSE06's gap, without excitons, local fields, phonons or spin–orbit coupling", "program": "dft", "known_error": "In our tests on 54 crystals with direct gaps over 1.2 eV, it missed the refractive index measured below the gap by 3% on average, while Abbe numbers were about a quarter too high, and absorption near the edge was often only half the measured."}, "notes": ["r²SCAN misplaces the f levels of Ce, so the transitions from or to them are unreliable.", "The onsets share the error of HSE06's gap. In our three tests on gaps that end in an empty f level, HSE06 without spin–orbit coupling lay 0 to 1.1 eV above the measured optical gap.", "Coordinates of k are in the reciprocal axes of the conventional cell.", "The remaining notes are on the crystal's structure and ground state.", "The gap in r²SCAN is typically 20 to 30% too narrow, by our tests."], "structure": {"cell": {"a": 3.487, "b": 13.497, "c": 11.098}, "sites": [["Ce", "4a", 0, 0.127, 0], ["Ce", "4a", 0, 0.1322, 0.4638], ["Y", "4a", 0, 0.2297, 0.7219], ["Ti", "4a", 0, 0.4964, 0.2244], ["N", "4a", 0, 0.0564, 0.6706], ["N", "4a", 0, 0.2816, 0.0667], ["N", "4a", 0, 0.2862, 0.3667], ["N", "4a", 0, 0.3842, 0.6364], ["N", "4a", 0, 0.4683, 0.8929]], "relaxed_in": "r²SCAN", "starting_structure": "a calculated one from the Alexandria database"}, "values": {"refractive_index_at_long_wavelengths": 2.96, "electronic_permittivity": 8.73, "refractive_index_at_589_nm": 3.41, "refractive_index_at_589_nm_by_polarisation": {"along a": 3.45, "along b": 3.46, "along c": 3.33}, "birefringence_at_long_wavelengths": 0.088, "birefringence_at_589_nm": 0.128, "abbe_number": null, "onset_of_direct_absorption_at_1_per_μm_eV": 2.4, "onset_above_band_gap_eV": 0.13, "onset_of_direct_absorption_at_10_per_μm_eV": 2.55, "direct_absorption_at_589_nm_per_μm": 0, "efficiency_of_an_ideal_solar_cell_0.5_μm_thick_by_direct_absorption_percent": 14.2}, "ground_state": {"method": "r²SCAN", "program": "dft", "energy_above_hull_meV_per_atom": 81, "magnetic_order": "none"}, "notes_on_the_results": {"notes": ["Every transition is moved up by 0.90 eV, which makes the least direct gap 2.30 eV, as in HSE06. The band gap in HSE06 is 2.26 eV, and without phonons nothing is absorbed between the two.", "The transition across r²SCAN's least direct gap, at the zone-boundary point k = (0, 1, 0), is forbidden or nearly so: its Kane energy 2|p|²/m is under 0.01 eV. The first transition at that point whose mean Kane energy is 1 eV or more lies 2.86 eV higher.", "The polarisations' onsets lie close together: their spread, from where one reaches 1 per μm to where all do, is 0.03 eV.", "Up to 9 eV, the mean ε₂, smoothed by 0.1 eV, has peaks of 9.9 at 2.9 eV and 7.9 at 5.1 eV.", "The mean index rises by 0.8733 from 656 to 486 nm, for an Abbe number of 2.8, which doesn't count, since the crystal absorbs at or near those wavelengths.", "Sunlight (AM1.5G) offers 9.6 mA/cm² above the band gap of 2.26 eV, of which a film 500 nm thick on a mirror, with no reflection at its front, absorbs 7.9. With only the radiative loss of a perfect absorber with that gap, a film's efficiency would be 14.2%."]}, "run_times": {"this_property": ["HSE06 single point with band energies (18 atoms, 80 k-points, bands at 2 k-points): 6.5 min on 16 vCPUs (Intel Xeon).", "r²SCAN single point with independent-particle optics (18 atoms, 80 k-points, 40-point k-mesh for the optics, 196 bands, k·p interpolation between the k-points): 3.9 min on 4 vCPUs (Intel Xeon).", "r²SCAN single point with independent-particle optics (18 atoms, 80 k-points, 1 k-point for the optics, 92 empty bands): 2.2 min on 4 vCPUs (Intel Xeon).", "Together these used 2.1 vCPU-hours."]}}